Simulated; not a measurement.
{"formula": "FeZr6Br14", "space_group": "Cmce", "property": "Bader charges", "method": {"name": "r²SCAN+rVV10, with Bader's analysis of the density", "program": "our DFT code", "known_error": "In our tests on over 100 crystals, our DFT code's and VASP's mean charges of an element differed by 0.01 e in the median, and by about 0.3 e at most, in perchlorates, where our DFT code's match a calculation with all the electrons."}, "notes": ["Sites are numbered by element in the order of the structure's list, and are given only where an element's atoms differ by 0.05 e or more.", "A Bader charge is not an oxidation state: in a salt it's usually smaller, and in an alloy it also counts how the atoms share the space.", "Our own script averages the atoms' charges, and gives any maximum of the density on a bond between two like atoms of a non-metal or metalloid to those atoms.", "The remaining notes are on the crystal's structure and ground state.", "The gap of a halide in r²SCAN+rVV10 is typically 25 to 35% too narrow, by our tests."], "values": {"mean_charges_e": {"Fe": -2.27, "Zr": 1.85, "Br": -0.63}, "charges_of_unlike_sites_e": {"Zr1": 1.81, "Zr2": 1.87, "Br1": -0.6, "Br2": -0.67, "Br3": -0.68, "Br4": -0.62, "Br5": -0.62}, "mean_basin_volumes_Å3": {"Fe": 22.1, "Zr": 14.0, "Br": 34.6}}, "structure": {"cell": {"a": 14.995, "b": 13.415, "c": 12.249}, "sites": [["Fe", "4a", 0, 0, 0], ["Zr", "8f", 0, 0.1497, 0.1089], ["Zr", "16g", 0.1175, 0.0707, 0.883], ["Br", "8d", 0.2543, 0, 0], ["Br", "8e", 0.25, 0.3434, 0.25], ["Br", "8f", 0, 0.1556, 0.7353], ["Br", "16g", 0.125, 0.0889, 0.2507], ["Br", "16g", 0.1249, 0.2456, 0.9916]], "relaxed_in": "r²SCAN+rVV10", "starting_structure": "a calculated one from the Materials Cloud three-dimensional crystals database, as copied in the data set Massive Atomic Diversity"}, "ground_state": {"method": "r²SCAN+rVV10", "program": "our DFT code", "energy_above_hull_meV_per_atom": 0, "magnetic_order": "none"}, "notes_on_the_results": {"notes": ["The basins leave out 4% of the cell, where the density is under 0.001 electrons per bohr³."]}, "run_times": {"this_property": ["Our DFT code, r²SCAN+rVV10 single point with Bader charges (42 atoms, 32 k-points): 64 s on 16 vCPUs (AMD EPYC)."]}}